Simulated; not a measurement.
{"material": "amorphous SiO₂/largely crystalline HfO₂ with an oxide layer of 50% Al and 50% B", "family": "dipole layers between amorphous silica and largely crystalline hafnia", "design": {"dopant": "Al", "codopant": "B", "share": 50}, "added_cations_1e14_per_cm2": {"Al": 3.63, "B": 3.63}, "method": "Learned potentials made this structure. NEP89 quenched the two films, and PET-MAD relaxed them, and then, with every mass set to 25 u, melted the middle of the stack at 5000 K, held it at 3200 K for 4.5 ps, cooled it to 1400 K in 9 ps and then to 100 K, and relaxed it. r²SCAN at 500 eV (PAW, Γ point, dipole correction) then relaxed it for up to 12 steps, towards 0.12 eV/Å. Atoms tagged 0 stayed where the potentials put them, and those tagged 2 moved as one body. The undoped stacks' and crystalline oxides' values were calculated beforehand in the DFT code, with the same PAW files. A threshold shift is the vacuum step of a blank, which is the same stack with a layer of HfO₂, less this stack's.", "check_against_measurements": "This method missed its check: for six elements, differences between mean shifts were 0.32 V off, where 0.25 was allowed and predicting no change gives 0.44. That supports a large change's direction, and not its size. The other quantities are unchecked. Measured with Al alone, in other stacks: +40 mV for each 10¹⁴/cm² (Suarez-Segovia et al., IEEE Electron Device Letters), and +0.12 V for 0.56 nm of its oxide (Zheng et al., IEEE Transactions on Electron Devices, 2022). No measured shift was compared for B.", "limits": "There is no silicon channel, gate metal or fixed charge, and the layer was put at the interface by hand. The potentials have no explicit long-range electrostatics. PET-MAD's energies favour large dipoles more than r²SCAN's do, so it probably exaggerates differences between layers. The slab's free faces can set its gap. The melt's height is fixed by an assumed volume for each oxide, which the added thickness mostly repeats.", "note": "This is one small glass. Its step scatters from glass to glass by 0.6 to 1.2 V, depending on the layer, so only the mean of many is a prediction. A state's shares are as the DFT code divides it among the atoms, and another division would give other shares.", "zero_of_the_shifts": "The blank only adds HfO₂ to HfO₂, which should shift nothing, yet its vacuum step lies 0.26 ± 0.05 V from that of the stack with no layer, for an unknown cause. So the zero of these shifts is unsure by about that much, and those from the blank were mostly more negative than the measured ones.", "threshold_shift_of_all_cells_V": {"mean": 0.003, "standard_error": 0.094, "cells": 128, "mean_from_the_stack_with_no_layer": 0.268}, "r2SCAN": {"vacuum_step_hafnia_less_silica_eV": -1.252, "slab_gap_eV": 4.116, "highest_filled_state_shares": {"O": 0.95, "Si": 0.0, "Hf": 0.05, "Al": 0.0, "B": 0.0}, "lowest_empty_state_shares": {"O": 0.37, "Si": 0.0, "Hf": 0.61, "Al": 0.01, "B": 0.0}, "threshold_shift_V": -0.408, "largest_force_left_eV_per_angstrom": 0.048, "dopants": {"Al": {"effective_coordination_number": 4.1, "oxygen_bond_angstrom": 1.774, "share_of_its_oxygens_on_Si": 0.0, "share_of_its_oxygens_on_Hf": 0.81}, "B": {"effective_coordination_number": 2.9, "oxygen_bond_angstrom": 1.369, "share_of_its_oxygens_on_Si": 0.33, "share_of_its_oxygens_on_Hf": 0.58}}, "Si_O_Si_bridges": 45, "oxygens_on_one_Si": 6, "O_O_bonds": 0}, "structure_from_the_learned_potentials": {"cell_angstrom": [10.5, 10.5, 29.0], "elements": "O O O O O O Si O O O O Si O Si O O O O O O Si Si O O O Si O O Si Si O O Si O O O Si Si O O O Si O Si O Si O O O O O Si Si Si O O Si Si O Si O Si O Si O O O Si O O O Si O Hf Hf O O Hf O Hf Hf O O Hf O O Hf O O O O O Hf Hf Hf O O O O O O Hf O Hf O O O Hf O Hf O Hf Hf Hf O O Hf O O O O O O Hf O O O O O O O O Hf O O O Hf Hf O O Hf Hf O O Al O O O O Al O O B Al O O B O B O O Al O B", "tags": "01110010100100101010101110010100001011001011010001100111001001001101110112221122112222222111111122212222122211122111112121111222112112212122211111111111111111111111", "positions_angstrom": [[5.513, 0.102, 5.81], [9.8, 0.645, 10.181], [0.113, 6.426, 12.31], [6.235, 7.125, 10.694], [1.048, 9.253, 6.574], [4.401, 6.578, 8.699], [4.337, 3.529, 9.928], [0.268, 1.223, 5.769], [3.664, 0.28, 12.039], [9.171, 1.807, 7.755], [7.974, 6.078, 5.641], [7.512, 0.709, 13.51], [6.774, 4.021, 6.62], [9.333, 6.546, 8.383], [8.566, 0.097, 12.462], [2.059, 8.61, 8.888], [7.71, 4.216, 14.743], [5.366, 3.629, 8.701], [9.323, 6.537, 9.994], [2.837, 3.448, 9.261], [5.162, 7.665, 9.626], [8.251, 4.642, 6.42], [4.261, 4.783, 10.959], [8.079, 6.87, 12.376], [6.064, 0.964, 12.848], [6.03, 10.327, 8.824], [4.247, 4.987, 6.656], [6.047, 0.098, 10.423], [10.263, 1.562, 8.908], [2.443, 8.127, 10.418], [8.074, 7.434, 7.828], [4.642, 2.486, 6.402], [9.298, 1.867, 6.135], [9.106, 3.44, 5.698], [0.514, 7.933, 17.667], [2.879, 0.58, 6.309], [5.12, 0.881, 11.538], [1.504, 5.886, 11.72], [4.71, 0.629, 8.284], [7.489, 8.835, 5.714], [1.412, 3.896, 14.24], [4.408, 0.924, 6.694], [1.904, 6.587, 10.329], [2.199, 0.966, 12.366], [7.22, 0.104, 7.771], [4.141, 5.108, 12.538], [5.75, 8.758, 8.587], [9.016, 5.047, 7.809], [2.831, 7.26, 6.753], [1.971, 1.914, 11.101], [2.035, 8.567, 11.934], [1.318, 0.357, 6.69], [1.547, 7.996, 7.48], [1.585, 3.217, 10.265], [2.812, 6.135, 12.752], [1.378, 4.325, 11.41], [7.268, 7.373, 6.395], [4.265, 6.544, 7.077], [6.037, 8.343, 13.21], [5.257, 3.793, 7.088], [1.049, 0.831, 8.227], [6.456, 7.072, 12.32], [5.643, 7.14, 6.434], [7.098, 10.354, 6.159], [4.801, 2.313, 10.879], [4.035, 8.351, 10.537], [0.276, 7.023, 7.763], [9.89, 10.315, 11.589], [5.529, 5.823, 12.909], [0.217, 3.014, 9.46], [8.124, 0.929, 5.497], [9.403, 7.166, 11.493], [0.785, 0.367, 17.185], [0.378, 1.894, 23.072], [0.379, 7.149, 23.07], [5.631, 3.047, 23.494], [2.904, 9.999, 14.823], [6.022, 8.368, 15.285], [9.132, 8.299, 23.495], [9.129, 9.734, 21.966], [0.247, 0.345, 19.333], [9.116, 9.804, 19.77], [2.123, 8.297, 23.496], [7.378, 7.15, 23.075], [7.378, 0.645, 21.486], [3.878, 0.645, 21.484], [2.129, 4.483, 21.974], [5.629, 8.298, 23.503], [9.129, 5.856, 23.444], [5.563, 4.68, 19.878], [9.8, 2.005, 18.72], [4.148, 4.645, 17.41], [7.013, 8.819, 19.01], [3.932, 5.782, 19.384], [2.564, 8.265, 13.912], [8.892, 8.822, 15.845], [7.382, 3.371, 21.679], [3.878, 5.896, 21.488], [0.382, 5.888, 21.491], [9.628, 6.072, 15.813], [0.38, 3.362, 21.681], [3.878, 7.147, 23.075], [5.626, 0.607, 23.44], [2.127, 9.732, 21.965], [8.205, 2.028, 14.055], [0.378, 8.612, 21.672], [2.131, 5.855, 23.445], [5.63, 4.488, 21.969], [3.802, 7.15, 17.789], [3.8, 0.843, 19.37], [9.365, 4.728, 19.869], [5.628, 9.735, 21.971], [9.132, 4.485, 21.972], [7.37, 5.572, 19.305], [8.641, 7.238, 19.134], [3.706, 2.527, 16.272], [0.752, 3.448, 19.051], [5.492, 9.994, 19.777], [2.126, 3.044, 23.502], [9.795, 8.726, 11.281], [3.879, 3.37, 21.684], [2.323, 4.525, 19.851], [2.094, 9.8, 19.76], [2.5, 0.919, 16.135], [2.125, 5.836, 15.889], [9.127, 0.604, 23.439], [3.879, 8.618, 21.686], [0.378, 0.638, 21.487], [1.077, 2.892, 17.042], [6.477, 9.043, 17.176], [7.377, 5.897, 21.491], [0.489, 5.186, 18.001], [0.031, 6.531, 19.381], [9.129, 3.046, 23.499], [5.627, 5.856, 23.443], [7.549, 4.931, 17.526], [7.379, 1.901, 23.068], [0.622, 4.627, 15.941], [7.378, 8.619, 21.684], [2.127, 0.602, 23.437], [3.878, 1.897, 23.07], [2.349, 8.48, 18.205], [6.776, 6.7, 15.522], [2.386, 1.832, 13.778], [9.974, 1.742, 16.908], [9.493, 3.053, 15.76], [4.131, 7.464, 15.155], [4.437, 2.49, 18.5], [1.907, 1.799, 19.475], [7.91, 5.469, 15.926], [7.301, 10.196, 14.814], [3.7, 3.803, 13.4], [2.49, 3.255, 13.814], [10.231, 7.754, 16.014], [0.746, 0.208, 12.45], [8.681, 0.622, 16.547], [8.418, 3.107, 14.856], [5.994, 7.14, 19.306], [8.361, 10.055, 15.83], [3.403, 10.342, 17.598], [2.065, 7.134, 19.63], [3.728, 6.134, 16.338], [0.923, 8.074, 14.79], [4.122, 3.221, 17.377]]}, "structure_after_r2SCAN": {"cell_angstrom": [10.5, 10.5, 29.0], "elements": "O O O O O O Si O O O O Si O Si O O O O O O Si Si O O O Si O O Si Si O O Si O O O Si Si O O O Si O Si O Si O O O O O Si Si Si O O Si Si O Si O Si O Si O O O Si O O O Si O Hf Hf O O Hf O Hf Hf O O Hf O O Hf O O O O O Hf Hf Hf O O O O O O Hf O Hf O O O Hf O Hf O Hf Hf Hf O O Hf O O O O O O Hf O O O O O O O O Hf O O O Hf Hf O O Hf Hf O O Al O O O O Al O O B Al O O B O B O O Al O B", "tags": "01110010100100101010101110010100001011001011010001100111001001001101110112221122112222222111111122212222122211122111112121111222112112212122211111111111111111111111", "positions_angstrom": [[5.513, 0.102, 5.81], [9.799, 0.642, 10.163], [0.157, 6.427, 12.287], [6.308, 7.099, 10.622], [1.048, 9.253, 6.574], [4.401, 6.578, 8.699], [4.332, 3.544, 9.91], [0.268, 1.223, 5.769], [3.654, 0.268, 11.953], [9.171, 1.807, 7.755], [7.974, 6.078, 5.641], [7.506, 0.807, 13.391], [6.774, 4.021, 6.62], [9.333, 6.546, 8.383], [8.53, 0.101, 12.379], [2.059, 8.61, 8.888], [7.864, 4.398, 14.381], [5.366, 3.629, 8.701], [9.35, 6.526, 9.989], [2.837, 3.448, 9.261], [5.189, 7.648, 9.614], [8.251, 4.642, 6.42], [4.311, 4.83, 10.894], [8.124, 6.881, 12.359], [6.031, 1.048, 12.799], [6.03, 10.327, 8.824], [4.247, 4.987, 6.656], [6.056, 0.118, 10.411], [10.263, 1.562, 8.908], [2.468, 8.104, 10.379], [8.074, 7.434, 7.828], [4.642, 2.486, 6.402], [9.298, 1.867, 6.135], [9.106, 3.44, 5.698], [0.566, 8.086, 17.472], [2.879, 0.58, 6.309], [5.101, 0.899, 11.495], [1.531, 5.87, 11.671], [4.71, 0.629, 8.284], [7.489, 8.835, 5.714], [1.463, 3.985, 14.034], [4.408, 0.924, 6.694], [1.92, 6.568, 10.28], [2.19, 0.942, 12.304], [7.22, 0.104, 7.771], [4.196, 5.158, 12.463], [5.75, 8.758, 8.587], [9.016, 5.047, 7.809], [2.831, 7.26, 6.753], [1.93, 1.867, 11.032], [2.004, 8.608, 11.84], [1.318, 0.357, 6.69], [1.547, 7.996, 7.48], [1.576, 3.201, 10.236], [2.857, 6.165, 12.663], [1.403, 4.312, 11.374], [7.268, 7.373, 6.395], [4.265, 6.544, 7.077], [6.101, 8.448, 13.027], [5.257, 3.793, 7.088], [1.049, 0.831, 8.227], [6.513, 7.108, 12.249], [5.643, 7.14, 6.434], [7.098, 10.354, 6.159], [4.768, 2.333, 10.862], [4.062, 8.291, 10.556], [0.276, 7.023, 7.763], [9.884, 10.315, 11.565], [5.563, 5.89, 12.858], [0.206, 3.025, 9.435], [8.124, 0.929, 5.497], [9.443, 7.169, 11.476], [0.832, 0.488, 16.857], [0.471, 1.963, 22.754], [0.472, 7.218, 22.752], [5.724, 3.116, 23.176], [2.997, 10.056, 14.568], [6.067, 8.494, 15.094], [9.225, 8.367, 23.177], [9.222, 9.803, 21.648], [0.343, 0.413, 19.0], [9.213, 9.865, 19.466], [2.216, 8.365, 23.178], [7.471, 7.219, 22.757], [7.471, 0.713, 21.168], [3.971, 0.713, 21.166], [2.222, 4.552, 21.656], [5.722, 8.367, 23.185], [9.222, 5.925, 23.126], [5.668, 4.731, 19.56], [9.899, 2.095, 18.463], [4.243, 4.7, 17.1], [7.136, 8.882, 18.774], [4.056, 5.84, 19.084], [2.596, 8.286, 13.776], [8.925, 8.978, 15.661], [7.475, 3.44, 21.361], [3.972, 5.965, 21.17], [0.475, 5.956, 21.173], [9.696, 6.23, 15.595], [0.473, 3.43, 21.363], [3.971, 7.216, 22.757], [5.719, 0.675, 23.122], [2.22, 9.8, 21.647], [8.233, 2.14, 13.837], [0.472, 8.68, 21.354], [2.224, 5.923, 23.127], [5.723, 4.556, 21.651], [3.914, 7.206, 17.516], [3.912, 0.894, 19.055], [9.448, 4.809, 19.556], [5.721, 9.804, 21.653], [9.225, 4.554, 21.654], [7.47, 5.626, 18.986], [8.728, 7.307, 18.83], [3.783, 2.59, 15.975], [0.856, 3.528, 18.763], [5.575, 10.054, 19.487], [2.22, 3.112, 23.184], [9.809, 8.729, 11.255], [3.972, 3.438, 21.366], [2.428, 4.595, 19.543], [2.197, 9.874, 19.453], [2.565, 0.997, 15.851], [2.208, 5.969, 15.608], [9.22, 0.673, 23.121], [3.972, 8.687, 21.368], [0.471, 0.706, 21.169], [1.146, 3.014, 16.761], [6.566, 9.152, 16.965], [7.47, 5.966, 21.173], [0.605, 5.302, 17.735], [0.122, 6.63, 19.112], [9.222, 3.115, 23.181], [5.72, 5.925, 23.125], [7.627, 5.008, 17.196], [7.472, 1.969, 22.75], [0.68, 4.772, 15.702], [7.471, 8.687, 21.366], [2.22, 0.67, 23.119], [3.971, 1.965, 22.752], [2.455, 8.53, 17.922], [6.856, 6.837, 15.28], [2.407, 1.887, 13.666], [10.039, 1.874, 16.638], [9.553, 3.189, 15.5], [4.21, 7.548, 14.946], [4.548, 2.542, 18.19], [2.002, 1.863, 19.147], [7.997, 5.604, 15.621], [7.283, 10.338, 14.708], [3.773, 3.838, 13.308], [2.546, 3.315, 13.68], [10.249, 7.914, 15.846], [0.718, 0.224, 12.453], [8.712, 0.775, 16.376], [8.503, 3.253, 14.573], [6.094, 7.196, 19.026], [8.367, 10.199, 15.687], [3.48, 10.398, 17.297], [2.169, 7.214, 19.349], [3.824, 6.188, 16.074], [0.96, 8.237, 14.668], [4.218, 3.274, 17.074]]}, "run_times": ["melt and quench of 2 cells with the learned potential PET-MAD, 64 runs (164 atoms): 2,103 to 6,297 s each on 4 vCPUs (AMD EPYC, Intel Xeon).", "r²SCAN relaxation, 128 runs (164 atoms): 118 to 925 s each on 16 vCPUs (AMD EPYC, Intel Xeon).", "HSE06 single point, 4 runs (164 atoms): 369 to 558 s each on 16 vCPUs (AMD EPYC)."]}